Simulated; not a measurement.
{"formula": "BeTe", "space_group": "F-43m", "property": "the electronic and static permittivities, Born charges and optical vibrations at Γ", "method": {"name": "the dielectric response, starting from the crystal as relaxed in B3LYP", "program": "our DFT code", "run_in": "B3LYP", "by_quantity": ["birefringence: B3LYP, of the electrons alone, at long wavelengths; in size", "refractive index: B3LYP, of the electrons alone, at long wavelengths"], "in_general": "Perturbation theory gives the electronic permittivity and, except in most magnets, the Born charges. Where it can't take the ground state's functional, another stands in. Harmonic vibrations give the ions' part. Against measurements, r²SCAN's electronic permittivity was typically 5% off (HSE06's 2%), at worst 31% high or 66% low, and the top frequency 3%. Across 120 crystals, r²SCAN's static permittivity was typically 4% off below 20, and 21% above. Our DFT code gives the electrons' response and force constants. A repeat uses VASP. Our own scripts take slopes where runs give only forces or Berry phases, impose symmetry and sum rules, find the modes, and apply Gonze and Lee's formulas."}, "caution": "Some of these results are doubtful; see the notes after them.", "values": {"electronic_permittivity": 6.55, "static_permittivity": 8.0, "refractive_index": 2.56, "birefringence": 0, "lowest_optical_vibration_at_Γ_in_cm⁻¹": 441, "highest_vibration_at_Γ_without_the_longitudinal_shift_in_cm⁻¹": 441, "highest_vibration_at_Γ_with_the_longitudinal_shift_in_cm⁻¹": 488}, "structure": {"cell": {"a": 5.707}, "sites": [["Be", "4a", 0, 0, 0], ["Te", "4c", 0.25, 0.25, 0.25]], "relaxed_in": "B3LYP", "starting_structure": "a calculated one from the Materials Project"}, "notes_on_the_results": {"notes": ["Our DFT code calculated the response to a field and the vibrations at Γ by perturbation theory in B3LYP, for the relaxed crystal. The field's k-mesh was a little too coarse. So the response is corrected by two thirds of the change that r²SCAN shows from that mesh to a converged one, since HSE06's electronic permittivity changed by about that share in our tests. Uncorrected, its mean is 6.44.", "Electronic permittivity ε∞, with the ions held: 6.55. Well below the gap and above the vibrations, the mean gives a refractive index of 2.560.", "Born charges in e, as means over directions: Be +1.51, Te −1.51.", "Static permittivity, with the ions free and the cell held: 8.03. The ions' part comes from the vibration at 441 cm⁻¹, whose kinetic energy is 93% Be.", "Optical vibrations at Γ, without the longitudinal shift, in cm⁻¹: 441* (×3). Those marked * are infrared-active. With the field that a long polar wave brings, the highest frequency in any direction is 488 cm⁻¹."], "on_the_method": {"caveats": ["Our DFT code calculated the response to a field and the vibrations at Γ by perturbation theory in B3LYP, for the relaxed crystal. The field's k-mesh was a little too coarse. So the response is corrected by two thirds of the change that r²SCAN shows from that mesh to a converged one, since HSE06's electronic permittivity changed by about that share in our tests."]}}, "run_times": {"this_calculation": ["Our DFT code, B3LYP DFPT Γ-point phonons with their ground state (2 atoms, 6×6×6 k-mesh): 65 s on 16 vCPUs (Intel Xeon).", "Our DFT code, B3LYP single point (2 atoms, 4×4×4 k-mesh): 2 s on 16 vCPUs (Intel Xeon).", "Our DFT code, B3LYP DFPT permittivity and Born charges with their ground state, 2 runs (2 atoms): 14 s (6×6×6 k-mesh) and 23 s (4×4×4 k-mesh) on 16 vCPUs.", "Our DFT code, r²SCAN DFPT permittivity and Born charges with their ground state, 2 runs (2 atoms, 6×6×6 k-mesh): 7 s and 11 s (6×6×6 k-mesh for the field's response in a reduced basis) on 4 vCPUs (Intel Xeon).", "Together these used 29 vCPU-minutes."]}}